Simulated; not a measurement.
{"formula": "Zr2RhGe2", "space_group": "P4/mbm", "property": "plasma frequency and Fermi velocity", "method": {"name": "r²SCAN", "program": "The DFT code and BoltzTraP2 26.3.1", "known_error": "In our tests on 28 metals, its plasma frequencies missed the measured ones by 13% in the median and were mostly too high, most of all in the magnets Fe and FeSn, at 1.7 and 2.6 times the measured."}, "notes": ["BoltzTraP2 interpolated the bands from 125 irreducible k-points. The sums over the Fermi surface are at 300 K, without spin–orbit coupling. The plasma frequency is Drude's, unscreened. All electrons are taken to have one mean free path λ, which isn't calculated. Correlations that make electrons heavier are left out."], "structure": {"cell": {"a": 6.453, "c": 4.21}, "sites": [["Zr", "4g", 0.1684, 0.6684, 0], ["Rh", "2b", 0, 0, 0.5], ["Ge", "4h", 0.3612, 0.8612, 0.5]], "relaxed_in": "r²SCAN", "starting_structure": "a calculated one from the Alexandria database"}, "values": {"plasma_frequency_eV": 1.99, "rms_fermi_velocity_1e5_m_per_s": 2.32, "resistivity_times_mean_free_path_1e-16_ohm_m2": 33.2, "lowest_plasma_frequency_eV": 1.26, "highest_plasma_frequency_eV": 2.95, "resistivity_times_mean_free_path_along_best_axis_1e-16_ohm_m2": 15.4, "resistivity_times_mean_free_path_along_worst_axis_1e-16_ohm_m2": 78.7}, "ground_state": {"method": "r²SCAN", "program": "dft", "energy_above_hull_meV_per_atom": 47, "magnetic_order": "none"}, "notes_on_the_results": {"notes": ["The plasma frequency is 1.26 eV in the ab plane and 2.95 along c, with a root mean square of 1.99. On their own k-mesh, these sums have 0.49 states per eV and atom at the Fermi level.", "The resistivity times λ is 78.7 × 10⁻¹⁶ Ω m² in the ab plane and 15.4 along c, with a harmonic mean of 33.2."]}, "run_times": {"this_property": ["r²SCAN single point with band energies (10 atoms, 250 k-points, bands at 54 k-points): 20 s on 4 vCPUs (Intel Xeon).", "r²SCAN single point with band energies, 2 runs (10 atoms, 250 k-points): 9 s (bands at 125 k-points) and 16 s (bands at 320 k-points) on 16 vCPUs (AMD EPYC).", "BoltzTraP2, band interpolation and Boltzmann transport, 2 runs (10 atoms, 6 bands): 3 s (54 irreducible k-points) and 3 s (125 irreducible k-points) on 4 vCPUs (AMD EPYC).", "Together these used 8.4 vCPU-minutes."]}}